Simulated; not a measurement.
{"formula": "Pd2SnS3", "space_group": "P-3m1", "property": "Mössbauer parameters", "of": {"nucleus": "119Sn"}, "method": {"name": "r²SCAN", "program": "dft", "known_error": "In our tests its isomer shifts missed 27 measured ones by 0.12 mm/s on average, and its splittings were typically a quarter off, and too large for tin(II)."}, "notes": ["The parameters are for atoms at rest. Velocities are for the γ ray of 23.87 keV. The splitting has the sign of eQVzz, for the excited level's tabulated quadrupole moment Q of −132 mb (Stone, IAEA, INDC(NDS)-0833, 2021).", "The hyperfine field rests on the calculated magnetic order, leaves out its orbital and dipolar parts, and isn't given as a value. At Sb in Pd₂MnSb it was 15% too large (Phys. Rev. C 13, OSTI 7362589).", "The isomer shift is against CaSnO₃ or SnO₂, from the density at the nucleus by a straight line that is fitted to the measured shifts of 27 sites. How well it ranks similar crystals hasn't been tested.", "Spin–orbit coupling is left out, which can move the gradients at and beside Sn. In our tests it moved some heavy elements' by next to nothing, and Bi's in Bi₂Se₃ by over half.", "The gradients are those of the magnetic state, whose order, uneven filling of the orbitals or slight distortion can give a site a gradient or an asymmetry that the structure's symmetry forbids.", "The remaining notes are on the crystal's structure and ground state.", "r²SCAN can give a metal moments that are too large, or that the real one lacks, and can choose the wrong order."], "values": {"sites": {"Sn": {"isomer_shift_mm_per_s": 2.94, "quadrupole_splitting_mm_per_s": 0.85, "Vzz_1e21_V_per_m2": -10.2, "asymmetry": 0, "Vzz_axis": "along c", "contact_hyperfine_field_T": null}}}, "structure": {"cell": {"a": 7.326, "c": 5.004}, "sites": [["Pd", "1a", 0, 0, 0], ["Pd", "3e", 0.5, 0, 0], ["Sn", "2d", "1/3", "2/3", 0.3989], ["S", "6i", 0.1765, 0.8235, 0.7608]], "relaxed_in": "r²SCAN", "starting_structure": "a calculated one from the Alexandria database"}, "ground_state": {"method": "r²SCAN", "program": "dft", "energy_above_hull_meV_per_atom": 115, "magnetic_order": "ferromagnetic"}, "notes_on_the_results": {"notes": ["At Sn the calculation gives a contact hyperfine field of −7.4 T, counted as positive along the crystal's net spin moment.", "By Löwdin's projections, Sn's valence shell holds 1.70 s and 1.92 p electrons, of which the p orbital along the axis of Vzz holds 0.72 electrons, and the two across it 0.60 each on average. These counts move charge from anions to cations, so they compare only between sites with like neighbours, and to about 0.03 electron. In our tests an imbalance of under 0.2 electron followed the gradient poorly. In a few test crystals an s electron was worth about +3.6 mm/s of shift, and a p electron −0.4."]}, "run_times": {"this_property": ["r²SCAN single point with electric field gradients, 2 runs (12 atoms, spin-polarised): 30 s (480 k-points) and 52 s (975 k-points) on 16 vCPUs (Intel Xeon).", "r²SCAN single point (12 atoms, 480 k-points, spin-polarised): 24 s on 16 vCPUs (AMD EPYC).", "Together these used 28 vCPU-minutes."]}}